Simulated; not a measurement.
{"formula": "TiSb", "space_group": "P2_13", "property": "electric field gradients and quadrupole couplings", "method": {"name": "r²SCAN", "program": "dft", "known_error": "In our tests on 74 crystals, 83 quadrupole couplings of various elements lay typically 10% from the measured ones, and within 25% four times in five, though small ones can be far off."}, "notes": ["The gradients are for atoms at rest. Vzz is the tensor's principal value of largest size. A coupling is the size of eQVzz/h, for the isotope's tabulated quadrupole moment Q (Stone, IAEA, INDC(NDS)-0833, 2021).", "Spin–orbit coupling is left out, which can move the gradients at and beside Sb. In our tests it moved some heavy elements' by next to nothing, and Bi's in Bi₂Se₃ by over half."], "caution": "Some of these results are doubtful; see the notes after them.", "values": {"sites": {"Ti": {"Vzz_1e21_V_per_m2": 1.37, "asymmetry": 0.0, "isotope": "49Ti", "quadrupole_coupling_size_MHz": 8.2, "highest_NQR_line_MHz": 1.76}, "Sb": {"Vzz_1e21_V_per_m2": -8.13, "asymmetry": 0.0, "Vzz_axis": "along ⟨111⟩ (towards a neighbouring Ti)", "isotope": "121Sb", "quadrupole_coupling_size_MHz": 107, "highest_NQR_line_MHz": 32.0}}}, "structure": {"cell": {"a": 5.393}, "sites": [["Ti", "4a", 0.109, 0.109, 0.109], ["Sb", "4a", 0.4079, 0.4079, 0.4079]], "relaxed_in": "r²SCAN", "starting_structure": "a calculated one from the Open Quantum Materials Database"}, "ground_state": {"method": "r²SCAN", "program": "dft", "energy_above_hull_meV_per_atom": 34, "magnetic_order": "none"}, "notes_on_the_results": {"notes": ["Among the atoms of Sb, Vzz lies along 4 different directions.", "By Löwdin's projections, Sb's p orbital along the axis of Vzz holds 1.25 electrons, and the two across it 1.20 each on average. These counts move charge from anions to cations, so they compare only between sites with like neighbours, and to about 0.03 electron. In our tests an imbalance of under 0.2 electron followed the gradient poorly.", "At Ti, a coarser mesh of k-points may change the gradient by up to a quarter, or by 0.04 × 10²¹ V/m² where it is small.", "The remaining notes are on the crystal's structure and ground state.", "The crystal lies 34 meV per atom above another structure of this formula, a measured one (COD 1531830) in space group P6_3/mmc."]}, "run_times": {"this_property": ["r²SCAN single point with electric field gradients (8 atoms, 2,662 k-points): 17 s on 16 vCPUs (AMD EPYC).", "r²SCAN single point with electric field gradients (8 atoms, 1,372 k-points): 31 s on 4 vCPUs (AMD EPYC).", "r²SCAN single point (8 atoms, 9×9×9 k-mesh): 15 s on 4 vCPUs (AMD EPYC).", "Together these used 7.6 vCPU-minutes."]}}